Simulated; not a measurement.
{"guest": "Ta", "face": "CoSi₂(110)", "about": "Ta in place of Co, from the face inwards. That bears on whether it gathers at the face of a growing film of CoSi2, or is buried in it. The face was cut from the crystal with a = 5.35 Å, with Co and Si outermost.", "method": "Plane-wave PAW DFT in VASP 6.6.1, with its usual datasets at 450 eV. rev-vdW-DF2 made the structures, from the proposals of the learned potential PET-MAD. RPBE, BEEF-vdW and r²SCAN+rVV10 are single points on those, with all lengths scaled to each one's own lattice. The face is an ideal one, in a small cell with no other defect, and energies are electronic unless they say otherwise. The slab is Co24Si48, 9.5 Å thick with its lowest 24 atoms held, in a cell of 0.81 nm² by 23 Å. Its k-mesh is 2×2 shifted for structures and 4×4 shifted for energies, which are extrapolated from a Gaussian smearing of 0.2 eV, and have a dipole correction. The slab's runs have no spin, and each state was tested for a magnet from one start in rev-vdW-DF2. Against rev-vdW-DF2's, lengths are +0.7% in RPBE, +0.2% in BEEF-vdW, -0.7% in r²SCAN+rVV10. The guest is counted from solid Ta, and the atom that it replaces from ferromagnetic solid Co, which needn't be in equilibrium with this compound.", "search": "One Co atom was replaced in each of 3 of its planes. At each site, PET-MAD relaxed 32 starts up to 1.5 Å off the site, and DFT the lowest one or two that stayed within 2.4 Å of it and left the other atoms on theirs. Any structure in which whole planes of the film had slid was set aside, even if lower, since these values are for the unfaulted film. The guest may be lower between the atoms, on top of the face, or where a neighbour has filled the site, none of which is sought here, and nor is any barrier.", "known_errors": ["Our check against measurements, mostly quoted ones, had only lone atoms in pure metals, with no halogen and only two on a lattice site. It added the interstitials' zero-point energies. For the deepest H's energy against the enthalpy of solution in the bulk, in 14 cases (H), rev-vdW-DF2 was off by a mean 0.11 eV (24% of their mean size), and by 21% in the changes between them, which met our mark. The first figure is 42% in RPBE, 52% in BEEF-vdW and 23% in r²SCAN+rVV10. For the face's state against the deepest, beside the enthalpy of segregation, in 15 cases (C, S, Si and H), rev-vdW-DF2 was off by a mean 0.29 eV (23% of their mean size), and by 56% in the changes between them, which missed our mark. The first figure is 25% in RPBE, 25% in BEEF-vdW and 30% in r²SCAN+rVV10. Those on a lattice site were off by 0.70 eV (50%) and 0.75 eV (79%), against measurements that we had marked beforehand as weak.", "In random samples, the differences between a case's states and tops moved by a mean 0.01 eV (1% of their mean size) and at most 0.10 eV, in 174 cases, with two more k-points each way in rev-vdW-DF2. Lone atoms' formation energies then moved by a mean 0.01 eV (1% of their mean size) and at most 0.14 eV, in 171 cases. The Bader charges' grid wasn't tested.", "Our DFT code, a second code with its own datasets, differed on the energies between states and tops by a mean 0.02 eV (1% of their mean size) and at most 0.14 eV, in 122 cases, and in r²SCAN+rVV10 by a mean 0.02 eV (1% of their mean size) and at most 0.15 eV, in 122 cases. It didn't repeat the formation energies.", "On lattice sites, a larger slab moved those differences in rev-vdW-DF2 by a mean 0.11 eV (13% of their mean size) and at most 0.53 eV, in 18 cases, and the formation energies by a mean 0.09 eV (5% of their mean size) and at most 0.59 eV, in 20 cases.", "Between the atoms, a larger slab moved those differences in rev-vdW-DF2 by a mean 0.08 eV (4% of their mean size) and at most 0.37 eV, in 9 cases, and the formation energies by a mean 0.05 eV (4% of their mean size) and at most 0.20 eV, in 9 cases.", "With three times the starts, on the same potential, 1 of 119 states and 1 of 15 tops were new or over 0.05 eV lower."], "sites": [{"site_under_the_outermost_atoms_Å": 0.0, "the_guest_lies": "in the site", "formation_energy_eV": {"rev-vdW-DF2": 1.44, "RPBE": 1.37, "BEEF-vdW": 1.33, "r²SCAN+rVV10": 1.21, "range": "0.23 eV, 17% of their mean size", "signs": "agree"}, "energy_over_that_at_3.8_Å_eV": {"rev-vdW-DF2": -1.08, "RPBE": -0.92, "BEEF-vdW": -0.9, "r²SCAN+rVV10": -1.26, "range": "0.36 eV, 35% of their mean size", "signs": "agree"}, "in_rev-vdW-DF2": {"move_off_the_site_Å": 0.69, "height_over_the_clean_face's_outermost_atoms_Å": -0.05, "nearest_neighbours_Å": {"Si": [2.54, 2.54, 2.56, 2.56, 2.69, 2.69]}, "bader_charge_e": 0.8, "largest_move_of_a_film_atom_Å": 0.87, "it_and_its_neighbours_Å": "Ta 0.00 0.00 -0.05; Si 1.40 0.65 -2.07; Si -0.15 -1.53 -2.07; Si -2.47 -0.46 0.44; Si -0.39 2.48 0.44; Si 2.67 -0.29 -0.01; Si 1.16 -2.43 -0.01"}}, {"site_under_the_outermost_atoms_Å": 1.9, "the_guest_lies": "beside or over the vacancy, rather than in it", "formation_energy_eV": {"rev-vdW-DF2": 1.86, "RPBE": 1.8, "BEEF-vdW": 1.76, "r²SCAN+rVV10": 1.64, "range": "0.22 eV, 12% of their mean size", "signs": "agree"}, "energy_over_that_at_3.8_Å_eV": {"rev-vdW-DF2": -0.65, "RPBE": -0.49, "BEEF-vdW": -0.48, "r²SCAN+rVV10": -0.83, "range": "0.35 eV, 57% of their mean size", "signs": "agree"}, "in_rev-vdW-DF2": {"move_off_the_site_Å": 1.04, "height_over_the_clean_face's_outermost_atoms_Å": -0.89, "nearest_neighbours_Å": {"Si": [2.61, 2.61, 2.62, 2.62, 2.62, 2.62, 3.0, 3.0]}, "bader_charge_e": 0.85, "largest_move_of_a_film_atom_Å": 1.11, "it_and_its_neighbours_Å": "Ta 0.00 0.00 -0.89; Si 1.09 1.54 0.92; Si -1.09 -1.54 0.92; Si 0.92 -2.24 -1.90; Si 2.42 -0.12 -1.90; Si -2.42 0.12 -1.90; Si -0.92 2.24 -1.90; Si 0.73 1.03 -3.61; Si -0.73 -1.03 -3.61"}}, {"site_under_the_outermost_atoms_Å": 3.8, "the_guest_lies": "in the site", "formation_energy_eV": {"rev-vdW-DF2": 2.51, "RPBE": 2.29, "BEEF-vdW": 2.24, "r²SCAN+rVV10": 2.47, "range": "0.27 eV, 11% of their mean size", "signs": "agree"}, "in_rev-vdW-DF2": {"move_off_the_site_Å": 0.59, "height_over_the_clean_face's_outermost_atoms_Å": -3.21, "nearest_neighbours_Å": {"Si": [2.53, 2.53, 2.56, 2.56, 2.56, 2.56, 2.76, 2.76]}, "bader_charge_e": 0.71, "largest_move_of_a_film_atom_Å": 0.85, "it_and_its_neighbours_Å": "Ta 0.00 0.00 -3.21; Si 0.74 1.05 -1.03; Si -0.75 -1.05 -1.03; Si 2.47 -0.10 -3.86; Si -0.92 2.29 -3.86; Si 0.92 -2.30 -3.86; Si -2.47 0.10 -3.86; Si 0.76 1.07 -5.64; Si -0.76 -1.07 -5.63"}}], "doubts": ["Some of these results are doubtful; see the notes after them."], "notes_on_the_results": {"doubts": ["The state at 1.9 Å isn't the lowest that was found. A structure with the guest over 2.4 Å from the site lies 0.42 eV lower, in rev-vdW-DF2 on the structures' mesh, and such structures weren't sought for themselves.", "The state at 3.8 Å isn't the lowest that was found. A structure with the guest over 2.4 Å from the site lies 0.22 eV lower, in rev-vdW-DF2 on the structures' mesh, and such structures weren't sought for themselves."]}, "run_times": ["rev-vdW-DF2 single points on a crystal at several volumes in VASP, 3 runs (1 to 3 atoms): 390 to 432 s each on 16 vCPUs (AMD EPYC).", "RPBE single points on a crystal at several volumes in VASP, 3 runs (1 to 3 atoms): 25 to 76 s each on 16 vCPUs (AMD EPYC).", "BEEF-vdW single points on a crystal at several volumes in VASP, 3 runs (1 to 3 atoms): 386 to 445 s each on 16 vCPUs (AMD EPYC).", "r²SCAN+rVV10 single points on a crystal at several volumes in VASP, 3 runs (1 to 3 atoms): 97 to 214 s each on 16 vCPUs (AMD EPYC).", "a search with the learned potential PET-MAD, 4 runs (72 atoms): 56 to 97 s each on 16 vCPUs (AMD EPYC, Intel Xeon).", "rev-vdW-DF2 relaxation of a slab in VASP, with the learned potential PET-MAD choosing the steps, 10 runs (72 atoms): 336 to 633 s each on 16 vCPUs (AMD EPYC, Intel Xeon).", "rev-vdW-DF2 single point on a slab in VASP, with Bader's charges by critic2, 5 runs (72 atoms): 447 to 788 s each on 16 vCPUs (AMD EPYC, Intel Xeon).", "RPBE, BEEF-vdW and r²SCAN+rVV10 single points on a slab in VASP, 4 runs (72 atoms): 2,186 to 3,348 s each on 16 vCPUs (AMD EPYC).", "rev-vdW-DF2 test for spin in VASP, 4 runs (72 atoms): 604 to 1,066 s each on 16 vCPUs (AMD EPYC, Intel Xeon)."]}